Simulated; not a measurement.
{"formula": "FeCo5Al4", "space_group": "P4/mmm", "property": "orbital make-up of the electronic states", "method": {"name": "r²SCAN, with Löwdin's projections of the states", "program": "our DFT code", "known_error": "In our tests on 61 crystals, our DFT code and VASP agreed within 0.05 eV on a centre and 1 point on a share nine times in ten, but another choice of orbitals often changes a share by 10 to 60% of itself, and typically moves a centre by 0.1 eV, or by 0.3 for an early metal's d and 0.7 for a metal's p."}, "notes": ["Our DFT code projects the states on free atoms' orbitals, made orthogonal by Löwdin's method, and our own script averages over energy, so counts and shares are approximate.", "A shell's centre is the mean energy of the middle 80% of its filled states, over all its element's atoms, and its marks are the means around their 10% and 90% points. Its count includes its share of the bonds, so a formally empty shell has one too.", "Energies are from the Fermi level, and states are counted down to −12 eV, or −17 for Al 3p. A shell may have gaps between its marks, so its centre is a mean and needn't be a level. Weight in a distant band can pull a mark far out, and the centre too.", "Densities of states are of both spins, and are converged to about 5%, except beside narrow peaks and in dips. Those at the Fermi level are averaged over about 0.1 eV, so beside a steep edge they take in its tail.", "The rest of the states lies in shells that aren't named, such as most elements' outer s, or in no orbital, as between the atoms. Most metals' empty p shells aren't projected on, so their neighbours' counts and shares take in part of that weight.", "The remaining notes are on the crystal's structure and ground state.", "r²SCAN puts the magnetic metals Cr, Fe and Co too low in energy beside many of their compounds, so one that has been made can seem unstable, most of all where that element is among its competing phases.", "r²SCAN can give a metal moments that are too large, or that the real one lacks, and can choose the wrong order."], "structure": {"cell": {"a": 2.829, "c": 14.227}, "sites": [["Fe", "1a", 0, 0, 0], ["Co", "1d", 0.5, 0.5, 0.5], ["Co", "2h", 0.5, 0.5, 0.0969], ["Co", "2h", 0.5, 0.5, 0.301], ["Al", "2g", 0, 0, 0.1998], ["Al", "2g", 0, 0, 0.4007]], "relaxed_in": "r²SCAN", "starting_structure": "a calculated one from the Alexandria database"}, "values": {"filled_shells": {"Fe 3d": {"electrons_per_atom": 6.6, "centre_eV": -3.37, "lower_mark_eV": -5.3, "upper_mark_eV": -1.5}, "Co 3d": {"electrons_per_atom": 8.0, "centre_eV": -2.1, "lower_mark_eV": -4.2, "upper_mark_eV": -1.0}, "Al 3p": {"electrons_per_atom": 2.4, "centre_eV": -4.35, "lower_mark_eV": -8.2, "upper_mark_eV": -1.5}}, "states_at_the_fermi_level_per_eV_per_atom": 0.22, "mean_states_per_eV_per_atom_in_ranges_from_the_fermi_level": {"−1.5 to 0 eV": 1.03, "−0.3 to 0 eV": 0.26, "0 to 0.3 eV": 0.27, "0 to 1.5 eV": 0.52}, "shares_at_the_fermi_level_percent": {"Co 3d": 61, "Al 3p": 18, "Fe 3d": 3, "the rest": 18}, "states_at_the_fermi_level_per_eV_per_atom_of_its_element": {"Fe 3d": 0.073, "Co 3d": 0.27, "Al 3p": 0.1}}, "ground_state": {"method": "r²SCAN", "program": "our DFT code", "energy_above_hull_meV_per_atom": 16, "magnetic_order": "ferromagnetic"}, "notes_on_the_results": {"notes": ["Within 1.5 eV of the Fermi level the density of states, per eV and atom and averaged over about 0.1 eV, is highest (2.30) at the lower end of that range. Within 1.5 eV of the Fermi level it is lowest (0.22) at the Fermi level."]}, "run_times": {"this_property": ["Our DFT code, r²SCAN single point with density of states (10 atoms, 507 k-points, 2,645-point k-mesh for the density of states, spin-polarised): 21 s on 16 vCPUs (AMD EPYC)."]}}